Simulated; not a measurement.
{"material": "amorphous SiO₂/largely crystalline HfO₂ with an oxide layer of 50% Po and 50% Ti", "family": "dipole layers between amorphous silica and largely crystalline hafnia", "design": {"dopant": "Po", "codopant": "Ti", "share": 50}, "added_cations_1e14_per_cm2": {"Po": 3.63, "Ti": 3.63}, "method": "Learned potentials made this structure. NEP89 quenched the two films, and PET-MAD relaxed them, and then, with every mass set to 25 u, melted the middle of the stack at 5000 K, held it at 3200 K for 4.5 ps, cooled it to 1400 K in 9 ps and then to 100 K, and relaxed it. r²SCAN at 500 eV (PAW, Γ point, dipole correction) then relaxed it for up to 12 steps, towards 0.12 eV/Å. Atoms tagged 0 stayed where the potentials put them, and those tagged 2 moved as one body. The undoped stacks' and crystalline oxides' values were calculated beforehand in the DFT code, with the same PAW files. A threshold shift is the vacuum step of a blank, which is the same stack with a layer of HfO₂, less this stack's.", "check_against_measurements": "This method missed its check: for six elements, differences between mean shifts were 0.32 V off, where 0.25 was allowed and predicting no change gives 0.44. That supports a large change's direction, and not its size. The other quantities are unchecked. No measured shift was compared for Po. Measured with Ti alone, in other stacks: about +0.25 V for 1 nm of its oxide (Maeng et al., Applied Physics Letters 96, 082905, 2010).", "limits": "There is no silicon channel, gate metal or fixed charge, and the layer was put at the interface by hand. The potentials have no explicit long-range electrostatics. PET-MAD's energies favour large dipoles more than r²SCAN's do, so it probably exaggerates differences between layers. The slab's free faces can set its gap. The melt's height is fixed by an assumed volume for each oxide, which the added thickness mostly repeats.", "note": "This is one small glass. Its step scatters from glass to glass by 0.6 to 1.2 V, depending on the layer, so only the mean of many is a prediction. A state's shares are as the DFT code divides it among the atoms, and another division would give other shares.", "zero_of_the_shifts": "The blank only adds HfO₂ to HfO₂, which should shift nothing, yet its vacuum step lies 0.26 ± 0.05 V from that of the stack with no layer, for an unknown cause. So the zero of these shifts is unsure by about that much, and those from the blank were mostly more negative than the measured ones.", "threshold_shift_of_all_cells_V": {"mean": -0.823, "standard_error": 0.069, "cells": 125, "mean_from_the_stack_with_no_layer": -0.55}, "r2SCAN": {"vacuum_step_hafnia_less_silica_eV": -1.299, "slab_gap_eV": 3.355, "highest_filled_state_shares": {"O": 0.96, "Si": 0.0, "Hf": 0.04, "Po": 0.0, "Ti": 0.0}, "lowest_empty_state_shares": {"O": 0.35, "Si": 0.0, "Hf": 0.05, "Po": 0.31, "Ti": 0.28}, "threshold_shift_V": 0.383, "largest_force_left_eV_per_angstrom": 0.345, "dopants": {"Po": {"effective_coordination_number": 3.57, "oxygen_bond_angstrom": 2.076, "share_of_its_oxygens_on_Si": 0.5, "share_of_its_oxygens_on_Hf": 0.43}, "Ti": {"effective_coordination_number": 4.77, "oxygen_bond_angstrom": 1.9, "share_of_its_oxygens_on_Si": 0.16, "share_of_its_oxygens_on_Hf": 0.79}}, "Si_O_Si_bridges": 40, "oxygens_on_one_Si": 16, "O_O_bonds": 0}, "structure_from_the_learned_potentials": {"cell_angstrom": [10.5, 10.5, 30.0], "elements": "O O O O O O O O O O Si O O Si O Si O Si Si Si O O Si O Si Si O O O O O O O O O Si Si Si Si O O O O Si Si Si Si O O O O O O Si O Si Si Si O Si Si O O O Si O O O O O O O O O Hf O O Hf O O O O Hf Hf O Hf Hf O O O O O O O Hf Hf Hf O O O Hf O O O O Hf O O O O O Hf Hf O O O O Hf O O O Hf Hf O O Hf Hf O O O Hf O Hf O O Hf Hf O Hf O Hf O O O O O O O Po O O O O Ti Po Po O O Ti O Ti Po O O O O Ti O", "tags": "111111010110011001101100110001111110100000001100101011010100010101000000212212122222111121121111122112211112221212222211212122112222211111212211111111111111111111111111", "positions_angstrom": [[1.526, 4.7, 11.389], [5.753, 6.116, 13.551], [8.945, 9.848, 10.845], [0.901, 0.163, 10.925], [9.535, 5.417, 11.544], [4.144, 1.732, 14.889], [4.453, 9.65, 7.11], [9.714, 2.478, 15.28], [8.537, 1.467, 6.661], [8.237, 7.326, 10.427], [2.457, 4.016, 10.241], [7.376, 3.233, 5.348], [0.946, 4.693, 7.35], [5.695, 9.629, 12.175], [5.596, 10.455, 10.803], [6.876, 3.673, 9.271], [5.668, 2.308, 6.873], [4.589, 6.916, 12.691], [1.371, 0.132, 12.5], [7.638, 4.477, 6.389], [7.461, 4.745, 10.295], [6.959, 2.119, 9.795], [7.037, 1.801, 6.133], [3.736, 7.984, 9.169], [9.741, 2.111, 13.703], [10.213, 10.225, 9.918], [4.227, 7.091, 6.762], [0.634, 2.072, 6.941], [2.06, 8.692, 7.243], [9.404, 8.049, 12.755], [3.586, 3.172, 11.049], [3.146, 5.305, 9.429], [7.002, 8.727, 12.148], [0.236, 0.884, 13.404], [0.501, 5.944, 13.591], [10.15, 5.696, 7.374], [8.433, 8.491, 11.521], [1.544, 3.213, 7.679], [5.978, 0.838, 9.52], [6.539, 0.26, 5.756], [0.088, 8.867, 9.075], [5.784, 6.479, 8.738], [7.687, 3.846, 7.887], [4.573, 2.698, 7.999], [7.07, 8.977, 16.101], [4.331, 6.479, 9.608], [0.469, 8.68, 7.493], [9.09, 5.178, 6.248], [4.719, 6.378, 11.164], [5.279, 3.87, 8.914], [7.428, 8.046, 17.425], [10.352, 9.984, 6.718], [2.774, 0.976, 12.604], [8.879, 3.476, 16.258], [9.738, 0.863, 8.848], [0.281, 4.864, 12.389], [5.798, 6.813, 7.131], [8.687, 5.803, 10.237], [4.536, 1.378, 8.955], [9.944, 0.983, 7.248], [3.575, 8.362, 7.58], [2.137, 6.195, 16.165], [6.461, 5.6, 6.302], [10.381, 3.409, 12.953], [6.073, 9.755, 6.973], [4.566, 8.544, 12.542], [9.519, 5.755, 8.867], [6.605, 8.215, 6.821], [3.15, 3.108, 7.338], [6.627, 10.364, 8.388], [1.504, 2.949, 9.267], [10.481, 7.232, 6.976], [4.438, 1.461, 22.835], [8.953, 8.507, 19.462], [0.936, 8.182, 24.224], [0.934, 9.436, 22.641], [2.324, 9.579, 18.668], [6.185, 5.598, 23.124], [9.523, 4.974, 16.279], [0.938, 6.711, 22.836], [6.184, 4.223, 24.594], [7.932, 9.438, 22.641], [9.686, 5.599, 23.124], [4.438, 2.93, 24.226], [9.653, 5.423, 21.052], [0.701, 4.168, 20.471], [5.965, 1.507, 19.187], [3.086, 3.773, 17.498], [7.935, 6.714, 22.834], [6.083, 0.184, 21.012], [3.011, 7.775, 20.633], [0.939, 4.185, 22.644], [0.476, 7.843, 18.073], [0.872, 5.133, 18.784], [1.786, 7.649, 14.334], [9.444, 9.137, 17.649], [2.549, 1.144, 19.196], [2.688, 1.783, 24.652], [2.685, 4.224, 24.602], [9.544, 0.321, 20.964], [6.34, 6.756, 18.643], [9.681, 1.784, 24.651], [2.688, 7.034, 24.652], [6.202, 8.161, 20.119], [7.421, 3.761, 15.453], [0.46, 6.074, 17.18], [5.902, 5.926, 16.496], [6.185, 9.474, 24.599], [7.936, 1.466, 22.826], [4.436, 6.713, 22.833], [2.662, 4.818, 20.932], [9.683, 0.348, 23.125], [4.577, 4.219, 20.508], [6.184, 7.032, 24.651], [9.686, 7.034, 24.65], [4.442, 9.437, 22.639], [4.433, 4.186, 22.643], [2.685, 0.348, 23.124], [6.5, 3.134, 20.193], [0.987, 2.29, 19.589], [0.935, 1.461, 22.841], [4.521, 9.18, 20.535], [4.437, 8.182, 24.224], [8.292, 10.04, 16.203], [2.686, 9.475, 24.593], [7.936, 2.932, 24.22], [3.819, 9.389, 17.063], [3.049, 0.995, 17.225], [7.936, 4.19, 22.638], [6.19, 1.781, 24.649], [7.935, 8.183, 24.225], [9.684, 4.226, 24.595], [6.188, 0.346, 23.123], [10.235, 7.638, 15.571], [4.366, 7.595, 17.794], [3.867, 5.583, 17.044], [7.934, 9.704, 20.567], [4.06, 2.325, 19.827], [0.936, 2.934, 24.228], [2.676, 0.011, 20.945], [2.687, 5.596, 23.129], [9.681, 9.475, 24.596], [9.258, 3.106, 20.315], [6.203, 5.444, 21.06], [7.813, 5.472, 18.999], [4.805, 5.335, 18.859], [10.394, 0.249, 18.263], [7.807, 0.616, 19.032], [6.536, 1.613, 14.479], [1.532, 9.127, 13.046], [2.687, 8.804, 15.613], [8.219, 1.77, 13.231], [4.706, 10.356, 18.903], [9.495, 1.648, 19.13], [8.888, 6.792, 14.278], [3.491, 2.825, 13.15], [5.625, 3.058, 13.237], [8.911, 2.725, 17.692], [7.939, 4.503, 20.528], [7.326, 8.045, 14.798], [5.962, 4.959, 14.981], [1.278, 8.689, 20.18], [5.732, 0.177, 13.369], [5.606, 9.635, 16.147], [5.606, 2.205, 17.335], [4.344, 4.304, 15.399], [3.98, 2.467, 16.602], [3.2, 6.595, 13.438]]}, "structure_after_r2SCAN": {"cell_angstrom": [10.5, 10.5, 30.0], "elements": "O O O O O O O O O O Si O O Si O Si O Si Si Si O O Si O Si Si O O O O O O O O O Si Si Si Si O O O O Si Si Si Si O O O O O O Si O Si Si Si O Si Si O O O Si O O O O O O O O O Hf O O Hf O O O O Hf Hf O Hf Hf O O O O O O O Hf Hf Hf O O O Hf O O O O Hf O O O O O Hf Hf O O O O Hf O O O Hf Hf O O Hf Hf O O O Hf O Hf O O Hf Hf O Hf O Hf O O O O O O O Po O O O O Ti Po Po O O Ti O Ti Po O O O O Ti O", "tags": "111111010110011001101100110001111110100000001100101011010100010101000000212212122222111121121111122112211112221212222211212122112222211111212211111111111111111111111111", "positions_angstrom": [[1.502, 4.76, 11.334], [5.683, 6.264, 13.584], [8.779, 9.866, 10.714], [0.725, 0.229, 10.989], [9.497, 5.484, 11.532], [4.07, 1.913, 14.846], [4.453, 9.65, 7.11], [9.58, 2.769, 15.3], [8.537, 1.467, 6.661], [8.165, 7.33, 10.333], [2.43, 4.063, 10.196], [7.376, 3.233, 5.348], [0.946, 4.693, 7.35], [5.674, 9.657, 12.206], [5.606, 10.523, 10.857], [6.876, 3.673, 9.271], [5.668, 2.308, 6.873], [4.504, 7.012, 12.7], [1.231, 0.254, 12.546], [7.638, 4.477, 6.389], [7.452, 4.738, 10.303], [6.967, 2.118, 9.779], [7.037, 1.801, 6.133], [3.736, 7.984, 9.169], [9.669, 2.286, 13.745], [10.14, 10.216, 9.912], [4.227, 7.091, 6.762], [0.634, 2.072, 6.941], [2.06, 8.692, 7.243], [9.332, 8.166, 12.638], [3.546, 3.216, 10.996], [3.144, 5.332, 9.391], [6.892, 8.625, 12.092], [0.127, 1.004, 13.506], [0.468, 6.03, 13.525], [10.15, 5.696, 7.374], [8.318, 8.507, 11.414], [1.544, 3.213, 7.679], [5.978, 0.838, 9.52], [6.539, 0.26, 5.756], [0.088, 8.867, 9.075], [5.784, 6.479, 8.738], [7.687, 3.846, 7.887], [4.573, 2.698, 7.999], [6.896, 9.074, 16.172], [4.329, 6.494, 9.61], [0.469, 8.68, 7.493], [9.09, 5.178, 6.248], [4.659, 6.433, 11.186], [5.279, 3.87, 8.914], [7.135, 8.416, 17.676], [10.352, 9.984, 6.718], [2.645, 1.088, 12.59], [8.743, 3.773, 16.29], [9.738, 0.863, 8.848], [0.271, 4.946, 12.346], [5.798, 6.813, 7.131], [8.654, 5.816, 10.209], [4.536, 1.378, 8.955], [9.944, 0.983, 7.248], [3.575, 8.362, 7.58], [1.913, 6.511, 16.237], [6.461, 5.6, 6.302], [10.414, 3.488, 12.936], [6.073, 9.755, 6.973], [4.47, 8.646, 12.558], [9.519, 5.755, 8.867], [6.605, 8.215, 6.821], [3.15, 3.108, 7.338], [6.627, 10.364, 8.388], [1.504, 2.949, 9.267], [10.481, 7.232, 6.976], [4.017, 2.003, 22.852], [8.704, 8.931, 19.743], [0.514, 8.724, 24.241], [0.512, 9.978, 22.658], [2.238, 9.868, 18.833], [5.763, 6.14, 23.141], [9.379, 5.279, 16.287], [0.517, 7.253, 22.854], [5.763, 4.765, 24.611], [7.51, 9.98, 22.658], [9.264, 6.142, 23.141], [4.016, 3.473, 24.243], [9.231, 5.919, 21.061], [0.338, 4.726, 20.475], [5.658, 1.906, 19.195], [2.756, 3.982, 17.352], [7.514, 7.256, 22.851], [5.661, 0.684, 21.016], [2.548, 8.313, 20.924], [0.517, 4.727, 22.661], [-0.047, 8.419, 17.837], [0.54, 5.748, 18.825], [1.703, 7.793, 14.333], [9.027, 9.74, 17.925], [2.108, 1.554, 19.039], [2.266, 2.325, 24.669], [2.264, 4.766, 24.62], [9.112, 0.864, 21.004], [5.908, 7.121, 18.856], [9.259, 2.327, 24.668], [2.266, 7.577, 24.669], [5.804, 8.637, 20.252], [7.278, 4.062, 15.499], [0.161, 6.588, 17.146], [5.624, 6.32, 16.645], [5.764, 10.017, 24.617], [7.514, 2.008, 22.843], [4.014, 7.255, 22.85], [2.282, 5.25, 20.933], [9.262, 0.89, 23.142], [4.176, 4.553, 20.549], [5.763, 7.574, 24.668], [9.264, 7.576, 24.667], [4.02, 9.98, 22.656], [4.011, 4.728, 22.66], [2.264, 0.891, 23.141], [6.11, 3.53, 20.275], [0.655, 2.862, 19.592], [0.513, 2.003, 22.858], [4.085, 9.66, 20.494], [4.016, 8.724, 24.241], [8.063, 10.22, 16.186], [2.264, 10.018, 24.61], [7.514, 3.474, 24.237], [3.646, 9.667, 17.057], [2.782, 1.256, 17.147], [7.514, 4.732, 22.655], [5.769, 2.324, 24.666], [7.513, 8.725, 24.242], [9.262, 4.768, 24.613], [5.766, 0.888, 23.141], [10.224, 7.777, 15.267], [4.1, 7.924, 17.969], [3.597, 5.788, 17.044], [7.492, 10.124, 20.625], [3.669, 2.699, 19.739], [0.514, 3.476, 24.246], [2.186, 0.572, 20.93], [2.265, 6.138, 23.146], [9.259, 10.018, 24.614], [8.912, 3.564, 20.398], [5.789, 5.951, 21.008], [7.413, 5.791, 18.995], [4.411, 5.584, 18.874], [10.369, 0.664, 18.596], [7.541, 0.926, 18.986], [6.409, 1.787, 14.376], [1.435, 9.249, 13.05], [2.562, 9.005, 15.61], [8.147, 2.011, 13.245], [4.507, 10.74, 18.833], [9.278, 2.114, 19.34], [8.852, 6.9, 14.13], [3.396, 2.917, 13.047], [5.478, 2.898, 12.93], [8.744, 3.042, 17.73], [7.538, 4.949, 20.564], [7.304, 7.955, 15.042], [5.896, 5.354, 15.189], [0.926, 9.332, 20.365], [5.926, 0.103, 13.469], [5.416, 9.72, 16.112], [5.368, 2.525, 17.313], [4.305, 4.538, 15.426], [3.776, 2.709, 16.515], [3.129, 6.679, 13.466]]}, "run_times": ["melt and quench of 2 cells with the learned potential PET-MAD, 64 runs (168 atoms): 2,137 to 4,847 s each on 4 vCPUs (AMD EPYC, Intel Xeon).", "r²SCAN relaxation, 127 runs (168 atoms): 443 to 2,405 s each on 16 vCPUs (AMD EPYC, Intel Xeon).", "HSE06 single point, 4 runs (168 atoms): 873 to 1,854 s each on 16 vCPUs (AMD EPYC, Intel Xeon)."]}